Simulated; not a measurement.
{"formula": "Cs2AgGa3F12", "space_group": "R-3m", "property": "effective masses", "method": {"name": "r²SCAN without spin–orbit coupling or phonons, as the bare bands' conductivity masses, averaged over each edge's carriers at 300 K", "program": "The DFT code and BoltzTraP2 26.3.1", "known_error": "We have no test on bands as narrow as its holes', whose masses depend strongly on the functional, and whose real carriers often hop as small polarons, while in our tests the electrons' masses of 12 semiconductors were 8% off HSE06's."}, "notes": ["A carrier's mass is the harmonic mean over directions.", "The distance to the next band is the least at one k-point, among the states within 0.1 eV of the edge.", "A density-of-states mass gives the effective density of states at 300 K, and can lie under the conductivity mass where a band isn't parabolic.", "Spin–orbit coupling splits a degenerate valence top, and can make the holes' density-of-states mass lighter.", "Values are capped at 50 mₑ. A heavier mass is only rough, and the interpolation's noise can make it far too light.", "The remaining notes are on the crystal's structure and ground state.", "r²SCAN puts Cu's and Ag's filled d levels too high, so such a compound's gap is typically 1 to 2 eV too narrow, and can close."], "values": {"electron_mass_mₑ": 0.53, "electron_masses_by_direction_mₑ": {"in the ab plane": 0.53, "along c": 0.54}, "electron_density_of_states_mass_mₑ": 0.53, "effective_density_of_conduction_states_at_300_K_per_cm3": 9.6e+18, "conduction_bottom_at": "Γ", "distance_to_the_next_conduction_band_eV": 2.86, "hole_mass_mₑ": "over 50", "hole_masses_by_direction_mₑ": {"in the ab plane": "over 50", "along c": "over 50"}, "hole_density_of_states_mass_mₑ": 39, "effective_density_of_valence_states_at_300_K_per_cm3": 6.2e+21, "valence_top_at": "Γ", "distance_to_the_next_valence_band_eV": 0.0}, "structure": {"cell": {"a": 7.357, "c": 18.284}, "sites": [["Cs", "6c", 0, 0, 0.3836], ["Ag", "3a", 0, 0, 0], ["Ga", "9d", 0.5, 0, 0.5], ["F", "18h", 0.1274, 0.8726, 0.1649], ["F", "18h", 0.1642, 0.8358, 0.7331]], "relaxed_in": "r²SCAN", "starting_structure": "a calculated one from the Alexandria database"}, "ground_state": {"method": "r²SCAN", "program": "dft", "energy_above_hull_meV_per_atom": 0, "magnetic_order": "none"}, "notes_on_the_results": {"notes": ["Holes, whose edge lies at Γ: 89 mₑ in the ab plane and 270 along c, with a harmonic mean of 120. Their density-of-states mass, with all bands and valleys, is 39.3 mₑ. Two bands meet at the edge, to within 5 meV."]}, "run_times": {"this_property": ["r²SCAN single point with band energies (18 atoms, 3×3×3 k-mesh, bands at 32 k-points): 13 s on 4 vCPUs (AMD EPYC).", "r²SCAN single point with band energies, 4 runs (18 atoms, 3×3×3 k-mesh): from 8 s (bands at 64 k-points) to 19 s (bands at 320 k-points) on 16 vCPUs (AMD EPYC), summing to 54 s.", "BoltzTraP2, band interpolation and Boltzmann transport (18 atoms, 3 bands, 130 irreducible k-points): 3 s on 4 vCPUs (AMD EPYC).", "Together these used 15 vCPU-minutes."]}}